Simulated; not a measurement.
{"formula": "Cs2ZrF6", "space_group": "P-3m1", "property": "point defect", "of": {"defect": "Zr vacancy"}, "method": {"name": "r²SCAN supercell at one k-point, searched from several starting structures in PBEsol, corrected for its size, and set against HSE06's band edges", "program": "VASP 6.6.1, with our DFT code for the band edges and the permittivity, and pydefect 0.10.1 for the correction"}, "notes": ["Charges from +2 to −4 were calculated, in a supercell of 54 atoms whose images lie 10.0 Å apart. There, at one mean-value k-point, away from Γ, VASP relaxed 28 defect structures with PBEsol, and then, with r²SCAN, the best at each charge that the defect held. A relaxation stops, often at its first step in the second functional, once it is predicted to gain under 4 meV more in the first or 8 meV in the second, and that gain is counted. One that runs out of steps may have up to 50 meV left. The size correction (after Kumagai and Oba) uses a static permittivity of 7.5 to 7.6 by axis.", "Each charge's spin was chosen at a k-point that splits degenerate levels, and in PBEsol unless another came close there, so a higher one may be the true one.", "The remaining notes are on the crystal's structure and ground state.", "The gap of a halide in r²SCAN is typically 25 to 35% too narrow, by our tests."], "caution": "Some of these results are doubtful; see the notes after them.", "structure": {"cell": {"a": 6.4, "c": 4.977}, "sites": [["Cs", "2d", "1/3", "2/3", 0.3023], ["Zr", "1a", 0, 0, 0], ["F", "6i", 0.1521, 0.8479, 0.7771]], "relaxed_in": "r²SCAN", "starting_structure": "a measured one from the Crystallography Open Database"}, "values": {"stable_charges": null, "transition_levels": null, "formation_energy_with_fermi_level_at_valence_band_top_eV": null, "formation_energy_with_fermi_level_in_mid_gap_eV": null}, "ground_state": {"method": "r²SCAN", "program": "our DFT code", "energy_above_hull_meV_per_atom": 0, "magnetic_order": "none"}, "notes_on_the_results": {"notes": ["The band edges are HSE06's, by our DFT code, 9.2 eV apart. Aligned by the mean electrostatic potential, HSE06's valence-band top lies 1.06 eV below r²SCAN's, and its conduction-band bottom 0.48 eV above r²SCAN's, whose gap is 7.68 eV with the supercell's settings. Unless it is said below, a deep level stays put while those edges move, so its depth changes by that edge's shift.", "The defect's levels aren't settled, since at a charge of +1, 0 and −1 a run didn't finish or didn't settle.", "The study goes on without counting those runs of the defect, so none of the numbers below is settled. That leaves no calculated state at a charge of +1 and 0, though one there may be stable. It may lie far lower, so any formation energy below may be far too high, and any charge beyond those that were calculated is a guess. As the Fermi level rises through the gap, the defect's charge goes from 0 to −1, then −3, then −4. (0/−1) isn't settled: at a charge of 0, a state that holds its hole may be missing. (−1/−3) isn't settled: it comes out 3.36 eV above the valence-band top and 5.86 eV below the conduction-band bottom, but would move towards the trapped hole's level by as much as that one is too deep, divided by its change of charge. The crossing (−1/−4) doesn't depend on that, and lies 4.25 eV above the valence-band top. (−3/−4) lies 6.03 eV above the valence-band top and 3.19 eV below the conduction-band bottom: its hole traps itself on a pair of F that were 3.50 Å apart. That comes from the closed shell's own orbital, counted from the band edge, which avoids the self-interaction that spreads such a carrier. This level moves with that edge, so HSE06's shift is no part of its depth. It isn't known whether the defect can turn positive.", "At a charge of −4, its 6 nearest F (at first 2.02 Å away) move about 0.6 Å outwards. At a charge of −1, with one unpaired electron and 96% of the atoms' spin on four F, its 6 nearest F (at first 2.02 Å away) move by up to 0.5 Å outwards and 0.7 Å inwards, and two F have formed a bond of 1.44 Å. At a charge of −3 the defect has the trapped hole. It is shared by two F, which close from 3.50 to 2.09 Å and hold 53% and 45% of its orbital.", "Formation energy, not settled: 1.35 eV with the Fermi level in mid-gap (8.21 eV or less at the valence-band top and −15.66 eV at the conduction-band bottom), under the conditions of growth that favour the defect most, with a chemical potential, counted from the element at 0 K, of −17.46 eV for Zr, in equilibrium with F₂ gas at 1000 K and 1 bar and solid CsF from the Materials Project. Under the conditions that favour it least, it costs 17.46 eV more. Where the energy is below zero, the defect would form until it had moved the Fermi level.", "At a charge of −1 the defect can capture an electron from the conduction-band bottom, which frees 5.77 eV. Its luminescence isn't settled, since its levels aren't, so these numbers are only for information. The atoms then move, by 12.2 amu^½ Å in mass-weighted distance, and give 3.07 eV to phonons, so the emission peaks at 2.70 eV. Of that relaxation, 0.41 eV is the correction for the cell's size, mostly for the ions' polarisation beyond it. The motion and its forces are only those within the cell. By the forces that set off that motion, the phonons' mean energy is 109 meV, and so the Huang–Rhys factor is 28. That makes the band 1.37 eV wide at half its height in the cold, and 1.39 eV at 300 K. The two states' parabolas cross 0.59 eV up, which is the classical barrier to capture without light. Any error in HSE06's gap passes into these energies. This capture is at the level (−1/−2), 3.45 eV above the valence-band top and 5.77 eV below the conduction-band bottom. That isn't among the levels above, since the state at a charge of −2 misses being stable by 0.09 eV where it comes nearest. In that state, with two unpaired electrons and 97% of the atoms' spin on six F, its 6 nearest F (at first 2.02 Å away) move by up to 0.6 Å outwards.", "At a charge of +1, 0, −1 and −2 at least one starting structure didn't settle, or rearranged the whole cell, and is left out. At a charge of −2 or above, the vacancy's holes can bond the anions around it in many ways. So further starting structures brought those anions together, or moved one towards the empty site. The most promising new structures, if any, were also relaxed in r²SCAN, and count where it finds them clearly lower. A still lower one isn't ruled out.", "The remaining notes are on the crystal's structure and ground state.", "Learned potentials relaxed some other structures of this formula and put them higher, and DFT didn't calculate them, so one may still be lower."], "on_the_method": {"known_error": "This sort of defect wasn't checked systematically, but donors' levels deeper than 0.1 eV were 0.4 eV from measured ones on average, and anion vacancies' 0.6 eV; formation energies were 0.5 eV off for Schottky and Frenkel pairs, nearly all in halides, and a like calculation of neutral oxygen vacancies was 0.8 eV off."}}, "run_times": {"this_property": ["Our DFT code, r²SCAN single point (9 atoms, 60 k-points): 10 s on 4 vCPUs (Intel Xeon).", "Our DFT code, HSE06 single point with band energies (9 atoms, 36 k-points, bands at 2 k-points): 24 s on 16 vCPUs (Intel Xeon).", "Our DFT code, r²SCAN single point with band energies (9 atoms, 150 k-points, bands at 4 k-points): 12 s on 4 vCPUs (Intel Xeon).", "Our DFT code, r²SCAN DFPT Γ-point phonons, permittivity and Born charges with their ground state (9 atoms, 60 k-points, further k-points of its own for the field's response): 15 s on 16 vCPUs (AMD EPYC).", "pydefect, finite-size charge corrections, 28 runs: 2 to 9 s each on 4 vCPUs, summing to 81 s.", "Its runs, timed or not, include those on the perfect crystal, and any on an element, but not those behind its hull of competing phases."]}}